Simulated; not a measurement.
{"formula": "MnZn3", "space_group": "Pm-3m", "property": "surface energy and work function", "of": {"face": "(1 1 1)", "termination": "MnZn3, with MnZn3 at 2.20 Å beneath it as cut"}, "method": {"name": "r²SCAN on a slab", "program": "dft", "known_error": "In our r²SCAN tests on four faces of Fe and Ni, work functions were 0.25 to 1.0 eV too low, and Fe's mean surface energy matched measurement; other magnets' are untested."}, "notes": ["The slab was started in the crystal's magnetic order, and no other was tried at the face.", "The surface stress is rough: in our test on one face of a metal, it went from 0.8 to 1.9 N/m with the mesh and the thickness.", "The moments are sizes, for each element's outermost atoms, however deep those lie. Each is within a sphere whose radius is about 0.4 of its atom's shortest bond, so a change in that bond at the face changes the value by that alone.", "The cut breaks 23.9 Mn–Zn (2.69 to 2.70 Å) and 23.9 Zn–Zn (2.69 to 2.70 Å) bonds per nm², for the two new faces together.", "The slab is bare and stoichiometric. A learned potential (PET-OMat) chose its cut and starting positions, from which r²SCAN relaxed it. A reconstruction may have been missed, and no other thickness was tried.", "The remaining notes are on the crystal's structure and ground state.", "r²SCAN can give a metal moments that are too large, or that the real one lacks, and can choose the wrong order."], "caution": "The crystal's structure or ground state is in some doubt; see the notes after the results.", "structure": {"cell": {"a": 3.809}, "sites": [["Mn", "1a", 0, 0, 0], ["Zn", "3c", 0, 0.5, 0.5]], "relaxed_in": "r²SCAN", "starting_structure": "a measured one from the Crystallography Open Database", "slab": {"atoms": 40, "thickness_A": 11.0, "surface_cell": {"a": 5.38, "b": 9.35, "gamma": 90.0}}}, "values": {"surface_energy_J_per_m2": 1.09, "work_function_eV": 4.47, "tensile_surface_stress_averaged_over_directions_N_per_m": 1.9, "outer_atoms_move_out_from_slab_middle_A": {"Mn": 0.02, "Zn": 0.13}, "moment_within_spheres_of_topmost_atoms_μB": {"Mn": 4.0}, "their_moment_within_spheres_in_the_crystal_μB": {"Mn": 3.55}}, "ground_state": {"method": "r²SCAN", "program": "dft", "energy_above_hull_meV_per_atom": 0, "magnetic_order": "antiferromagnetic"}, "notes_on_the_results": {"notes": ["The remaining notes are on the crystal's structure and ground state.", "In its magnetic order, a distortion strains the crystal by up to 0.4%, which is averaged out in the structure that is given."]}, "run_times": {"this_property": ["The learned potential PET-OMat, first guess at the structure, which DFT may not use (8 atoms): 8 s on 4 vCPUs (Intel Xeon).", "The learned potential PET-OMat, screening and relaxations of candidate slabs, 3 runs (at most 96 atoms): from 22 s (1 face) to 1.7 min (8 faces) on 16 vCPUs, summing to 2.8 min.", "r²SCAN relaxation in a fixed cell, 5 runs (spin-polarised, cell with vacuum): from 22 s (24 atoms, 49 k-points, 4 steps) to 78 s (32 atoms, 35 k-points, 5 steps) on 16 vCPUs (AMD EPYC), summing to 4.0 min.", "r²SCAN single point, 9 runs (spin-polarised): from 11 s (8 atoms, 2,057 k-points) to 94 s (32 atoms, 88 k-points, cell with vacuum) on 16 vCPUs (AMD EPYC), summing to 6.2 min.", "Together these used 3.5 vCPU-hours.", "These runs were for 5 cuts of its faces together."]}}